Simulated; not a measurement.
{"formula": "Sc2HfB6", "space_group": "P6/mmm", "property": "Bader charges", "method": {"name": "r²SCAN, with Bader's analysis of the density", "program": "our DFT code", "known_error": "In our tests on over 100 crystals, our DFT code's and VASP's mean charges of an element differed by 0.01 e in the median, and by about 0.3 e at most, in perchlorates, where our DFT code's match a calculation with all the electrons."}, "notes": ["A Bader charge is not an oxidation state: in a salt it's usually smaller, and in an alloy it also counts how the atoms share the space.", "Our own script averages the atoms' charges, and gives any maximum of the density on a bond between two like atoms of a non-metal or metalloid to those atoms.", "Electrons between the atoms, as in an electride, count as an atom's unless the density has a maximum there.", "The values leave out spin–orbit coupling."], "values": {"mean_charges_e": {"Sc": 1.59, "Hf": 1.69, "B": -0.81}, "mean_basin_volumes_Å3": {"Sc": 9.2, "Hf": 12.0, "B": 9.9}}, "structure": {"cell": {"a": 5.44, "c": 3.502}, "sites": [["Sc", "2c", "1/3", "2/3", 0], ["Hf", "1a", 0, 0, 0], ["B", "6k", 0.3326, 0, 0.5]], "relaxed_in": "r²SCAN", "starting_structure": "a calculated one from the Alexandria database"}, "ground_state": {"method": "r²SCAN", "program": "our DFT code", "energy_above_hull_meV_per_atom": 0, "magnetic_order": "none"}, "run_times": {"this_property": ["Our DFT code, r²SCAN single point with Bader charges (9 atoms, 1,134 k-points): 17 s on 4 vCPUs (AMD EPYC)."]}}